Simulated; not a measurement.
{"formula": "Ba2ZnWO6", "space_group": "Fm-3m", "property": "relaxed structure and ground state", "method": {"name": "BLYP", "program": "dft", "in_general": "The crystal is relaxed with density functional theory in a plane-wave PAW code, using BLYP, a GGA functional, with spin. DFT starts from a learned potential's guess (PET-MAD or PET-OMat) where that lies near the starting structure, and from the starting structure too where the guess goes far. A few collinear magnetic orders are tried wherever a moment survives, and the relaxation keeps the starting symmetry unless such an order lowers it. All this is at 0 K, for perfectly ordered crystals, without zero-point energy, spin–orbit coupling, a Hubbard U or long-range dispersion forces."}, "values": {"volume_Å3_per_atom": 14.32, "density_g_per_cm3": 7.19, "formation_energy_eV_per_atom": -2.539, "band_gap_eV": 2.99, "least_direct_gap_eV": 3.04, "magnetic_order": "none"}, "structure": {"cell": {"a": 8.304}, "sites": [["Ba", "8c", 0.25, 0.25, 0.25], ["Zn", "4a", 0, 0, 0], ["W", "4b", 0.5, 0.5, 0.5], ["O", "24e", 0.2643, 0, 0]], "relaxed_in": "BLYP", "starting_structure": "a calculated one from the Materials Project", "before_relaxation": {"space_group": "Fm-3m", "cell": {"a": 8.261}, "sites": [["Ba", "8c", 0.25, 0.25, 0.25], ["Zn", "4a", 0, 0, 0], ["W", "4b", 0.5, 0.5, 0.5], ["O", "24e", 0.2623, 0, 0]]}}, "notes_on_the_results": {"notes": ["Relaxed Ba₂ZnWO₆: space group Fm-3m, 10 atoms in the primitive cell, 14.32 Å³ per atom, 7.19 g/cm³", "Neighbours: Ba has 12 O at 2.94 Å [BaO₁₂ cuboctahedron]. Zn has 6 O at 2.19 Å [ZnO₆ octahedron]. W has 6 O at 1.96 Å [WO₆ octahedron]. O has 1 W at 1.96 Å, 1 Zn at 2.19 Å (W–O–Zn 180°) and 4 Ba at 2.94 Å. The shortest Ba–Zn distance is 3.60 Å and Ba–W 3.60 Å.", "Formation energy: −2.539 eV per atom, from bcc Ba (space group Im-3m), hcp Zn (space group P6_3/mmc), bcc W (space group Im-3m) and O₂ molecules.", "Magnetism: no moments survive from a start with parallel spins.", "Band gap (BLYP): 2.99 eV, indirect, from Γ to X. The least direct gap is 3.04 eV, at X."]}, "run_times": {"this_calculation": ["BLYP single point, 2 runs (10 atoms): 4 s (4×4×4 k-mesh, spin-polarised) and 5 s (7×7×7 k-mesh) on 4 vCPUs (Intel Xeon).", "BLYP relaxation (10 atoms, 4×4×4 k-mesh, 8 steps): 13 s on 4 vCPUs (Intel Xeon).", "BLYP single point with band energies, 3 runs (10 atoms, 4×4×4 k-mesh): from 2 s (bands at 6 k-points) to 5 s (bands at 12 k-points) on 4 vCPUs, summing to 10 s.", "Together these used 2.1 vCPU-minutes."]}}